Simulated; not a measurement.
{"formula": "Er2Si2O7", "space_group": "P2_1/c", "property": "effective masses", "method": {"name": "r²SCAN without spin–orbit coupling or phonons, as the bare bands' conductivity masses, averaged over each edge's carriers at 300 K", "program": "Our DFT code and BoltzTraP2 26.3.1"}, "notes": ["A carrier's mass is the harmonic mean over directions.", "The distance to the next band is the least at one k-point, among the states within 0.1 eV of the edge.", "Real 4f levels, which are left out, can lie within the gap, and then take the place of a band edge.", "Coordinates of k are in the reciprocal axes of the conventional cell.", "The remaining notes are on the crystal's structure and ground state.", "Er is calculated as trivalent, with its 4f electrons held in the core, so their moment and levels are left out. Its PAW file is pslibrary's, regenerated with an added f projector that was set by agreement with VASP.", "The gap in r²SCAN is usually too narrow, but the 4f levels that are left out, above all Pr's and Tb's, can really lie inside a wide gap, and make the real one narrower still."], "caution": "Some of these results are doubtful; see the notes after them.", "structure": {"cell": {"a": 4.696, "b": 10.723, "c": 5.529, "beta": 96.13}, "sites": [["Er", "4e", 0.3895, 0.1508, 0.5929], ["Si", "4e", 0.1401, 0.6128, 0.3547], ["O", "2a", 0, 0, 0], ["O", "4e", 0.1194, 0.2034, 0.2544], ["O", "4e", 0.2955, 0.5512, 0.1316], ["O", "4e", 0.3778, 0.6836, 0.5405]], "relaxed_in": "r²SCAN", "starting_structure": "a measured one from the Crystallography Open Database"}, "values": {"electron_mass_mₑ": 0.5, "electron_masses_by_direction_mₑ": {"at 13° from [10−1]": 0.49, "along b": 0.5, "at 4° from [101]": 0.51}, "electron_density_of_states_mass_mₑ": 0.49, "effective_density_of_conduction_states_at_300_K_per_cm3": 8.6e+18, "conduction_bottom_at": "Γ", "distance_to_the_next_conduction_band_eV": 1.03, "hole_mass_mₑ": 3.0, "hole_masses_by_direction_mₑ": {"at 7° from [10−1]": 2.2, "at 3° from [101]": 3.4, "along b": 4.0}, "hole_density_of_states_mass_mₑ": 3.2, "effective_density_of_valence_states_at_300_K_per_cm3": 1.5e+20, "valence_top_at": "zone-boundary point k = (0.5, 0, 0)", "distance_to_the_next_valence_band_eV": 0.0}, "ground_state": {"method": "r²SCAN", "program": "our DFT code", "energy_above_hull_meV_per_atom": 0, "magnetic_order_without_4f_moments": "none"}, "notes_on_the_results": {"on_the_method": {"known_error": "We have no test on bands as narrow as its holes', whose masses depend strongly on the functional, and whose real carriers often hop as small polarons."}}, "run_times": {"this_property": ["Our DFT code, r²SCAN single point with band energies, 5 runs (22 atoms, 40 k-points): from 10 s (bands at 69 k-points) to 25 s (bands at 280 k-points) on 16 vCPUs (AMD EPYC), summing to 84 s.", "Our DFT code, r²SCAN single point with band energies (22 atoms, 40 k-points, bands at 5 k-points): 12 s on 4 vCPUs (AMD EPYC).", "BoltzTraP2, band interpolation and Boltzmann transport (22 atoms, 7 bands, 583 irreducible k-points): 17 s on 4 vCPUs (AMD EPYC).", "Together these used 24 vCPU-minutes."]}}